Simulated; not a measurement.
{"formula": "NiTe2Se2", "space_group": "C2/m", "property": "magnetic ground state among collinear orders", "method": {"name": "r²SCAN+rVV10", "program": "dft", "known_error": "On metals of V to Ni other than oxides and halides in our tests, it told rightly whether a magnet has a net moment or is an antiferromagnet in 82 of 96, made strong magnets' net moments 14% too large on average, and gave moments to 13 of 22 that have no magnetic order. Its competing phases and elements may have used any of our builds. Put on one zero, their energies agreed within 0.13 meV per atom in nine of ten, but about one magnetic run in fifty ended in another state."}, "notes": ["The moments are spins alone, and a site's is that within a sphere whose radius is about 0.4 of its atom's shortest bond.", "The values with spin–orbit coupling rest on a further run, with no atom moved and the spins started along c. All the others leave it out.", "The polarisation is averaged over about 0.1 eV.", "Moments that are too large can reverse the polarisation's sign, as they do in iron.", "In our tests, without rVV10, r²SCAN made most magnetic metals' net moments too large, a few by over half. A weak moment can be several times too large, and even a large one may not be real."], "caution": "Some of these results are doubtful; see the notes after them.", "structure": {"cell": {"a": 10.158, "b": 3.88, "c": 6.453, "beta": 95.17}, "sites": [["Ni", "2a", 0, 0, 0], ["Te", "4i", 0.3912, 0, 0.7805], ["Se", "4i", 0.1449, 0, 0.7282]], "relaxed_in": "r²SCAN+rVV10", "starting_structure": "a calculated one from the Alexandria database"}, "values": {"magnetic_order": "ferromagnetic", "kind_of_order_is_decided_in_this_method": false, "net_moment_μB_per_formula_unit": 0.25, "magnetisation_T": 0.023, "site_moments_μB": {"Ni": 0.25}, "spin_polarisation_at_fermi_level_percent": 35, "with_spin_orbit": {"sizes_of_spin_moments_μB": {"Ni": 0.31}, "net_spin_moment_μB_per_formula_unit": 0.33}, "without_it_on_the_same_k_points": {"sizes_of_spin_moments_μB": {"Ni": 0.31}, "net_spin_moment_μB_per_formula_unit": 0.32}, "list_of_orders": [{"order": "parallel spins", "energy_meV_per_magnetic_atom": 0}, {"order": "no moments", "energy_meV_per_magnetic_atom": 1.1}]}, "ground_state": {"method": "r²SCAN+rVV10", "program": "dft", "energy_above_hull_meV_per_atom": 107}, "notes_on_the_results": {"notes": ["By their coarse meshes of k-points, the list's energies can be several meV off.", "The magnetic order is undecided, since the lowest states are too close to rank with confidence. The values are for one of them. DFT often gives a metal weak moments that the real one lacks, so this one's may not be real.", "This is the lowest state found from eight collinear starts. The list's distances and energies, per Ni, are from rougher runs with fewer k-points, on the structure relaxed from parallel spins. With the two compared states relaxed and with the full k-points, the best other state lies 1.9 meV per Ni higher."]}}